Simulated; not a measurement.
{"material": "amorphous Sr₀.₈La₀.₂O₀.₈N₀.₂ on monolayer MoS₂", "family": "amorphous insulators on monolayer channels", "design": {"channel": "MoS2", "host": "Sr", "guest": "La", "share": 0.2, "nitrogen": 0.2}, "what": "one periodic stack of partly crystallised Sr₀.₈La₀.₂O₀.₈N₀.₂ and monolayer MoS₂, with two interfaces", "formula": "La11Mo12Sr44H8N11O48S24", "method": "A stack is periodic, with one perfect trigonal prismatic sheet of 12 formula units between the two faces of a film of the insulator. The film was melted and quenched alone by the learned potential PET-MAD, with every mass set to 25 u, and four hydrogens on each face, which extra anions balance (two H₂O in an oxide). Restraints kept it within 21 Å, the anions apart, and each hydrogen on an anion near its face. That potential, with D3's dispersion, laid the sheet on the film and set the stack's height. Then r²SCAN+rVV10 relaxed its atoms for up to about eight steps at Γ, and r²SCAN at one other k-point lined up the sheet and the film's middle by the potentials at their atoms. The insulator's edges are medians over 6 cells of the glass alone, which PET-MAD quenched and r²SCAN relaxed. They are from PBE0 with 1/ε∞ of exact exchange, in one snapshot of PET-MAD's zero-point and 300 K vibrations. The sheet is cut from the 2H crystal, as r²SCAN+rVV10 relaxes that. Its edges are the free sheet's in HSE06, each moved as spin–orbit coupling moves r²SCAN's. The code is our DFT code, but for the crystal, the spin–orbit shifts and the glass's ε∞, which are VASP's.", "check_against_measurements": {"summary": "This method failed its check, against 20 barriers for holes by photoemission on MoS₂ and WS₂ of one or more layers. A change of insulator was 1.31 eV off (root mean square), where 0.5 was allowed and predicting no change gives 1.28. The values were 1.0 eV off, and the worst, one each of TiO₂ and ZnO, 2.5 eV. Three changes of channel on silica were 0.95 eV off, against 0.57. Six conduction edges by internal photoemission were from 0.4 eV too low to 1.4 eV too high. These figures are from before hydrogen was tethered to the anions in the melt. The channel's gap, which the barrier for electrons subtracts, is unchecked, as are the density, the permittivity and the bonds.", "properties": {}}, "caveats": ["The barriers rest on the dipoles of the film's faces, which the potential and the assumed amount of hydrogen set, and the standard errors leave that out. The potential feels no long-range field, and nothing keeps a film unpolarised. So a stack's barriers are for the film's middle, between faces whose own can differ by 2 eV. An insulator that is grown on a sheet may meet it quite differently, and its screening of the sheet's gap isn't included.", "A stack has a gap if r²SCAN gives it over 0.3 eV at its one k-point. The others are averaged in, and the mean is unsound if they are the majority.", "By our own rule, a cell is partly crystallised if its cations' strongest Bragg peak is over half a perfect crystal's. Glassy ones have 0.15 to 0.4 of it, and some lie between.", "The hybrid's gaps of these glasses can miss those of real films by about 2 eV either way. Silica's is 9.9 eV against a measured 8.9 (Afanas'ev and Stesmans, 2000).", "The quick quench leaves defects in some films, such as molecules of water, or silicon with under four anions."], "caution": "Some of these results are doubtful; see the notes after them.", "this_stack": {"electron_barrier_ev": null, "hole_barrier_ev": null, "r2scan_gap_at_one_k_point_ev": 0.084}, "mean_of_all_stacks": {"electron_barrier_ev": null, "hole_barrier_ev": null, "percent_with_a_gap": 0.0}, "partly_crystallised": true, "strongest_bragg_peak_of_the_cations": 0.931, "closest_pair_across_without_hydrogen": {"atoms": "S–N", "angstrom": 2.92}, "hydrogens_on_no_anion": 0, "oxygens_with_two_or_more_hydrogens": 0, "quench_ps": 14.7, "structure_from_learned_potential": {"lattice_angstrom": [[11.0, 0.0, 0.0], [-5.5, 9.526, 0.0], [0.0, 0.0, 27.108]], "sites_fractional": [["Mo", 0.2195, 0.7035, 0.0572], ["S", 0.8863, 0.3714, 0.9989], ["S", 0.8876, 0.3716, 0.1138], ["Mo", 0.389, 0.0367, 0.0586], ["S", 0.0539, 0.7056, 0.9998], ["S", 0.0526, 0.7027, 0.1148], ["Mo", 0.2191, 0.205, 0.0573], ["S", 0.8865, 0.8704, 0.0001], ["S", 0.8849, 0.8706, 0.115], ["Mo", 0.3871, 0.5403, 0.0559], ["S", 0.0532, 0.2031, 0.9987], ["S", 0.0517, 0.2052, 0.1136], ["Mo", 0.553, 0.8694, 0.0572], ["S", 0.2193, 0.5385, 0.9985], ["S", 0.2194, 0.5361, 0.1138], ["Mo", 0.5566, 0.3721, 0.0557], ["S", 0.2205, 0.0371, 0.003], ["S", 0.2196, 0.0374, 0.1154], ["Mo", 0.7192, 0.7047, 0.0572], ["S", 0.3861, 0.3702, 0.9991], ["S", 0.3923, 0.3758, 0.1115], ["Mo", 0.8863, 0.0373, 0.0566], ["S", 0.5547, 0.7058, 0.9992], ["S", 0.5527, 0.704, 0.1147], ["Mo", 0.7216, 0.2038, 0.0567], ["S", 0.386, 0.8701, 0.0001], ["S", 0.387, 0.8686, 0.1156], ["Mo", 0.8873, 0.5384, 0.0568], ["S", 0.5548, 0.2035, 0.9999], ["S", 0.5583, 0.2075, 0.1134], ["Mo", 0.0518, 0.869, 0.0582], ["S", 0.7219, 0.54, 0.9991], ["S", 0.7202, 0.5383, 0.1142], ["Mo", 0.053, 0.3708, 0.056], ["S", 0.7198, 0.0363, 0.9995], ["S", 0.7194, 0.0366, 0.1143], ["Sr", 0.9244, 0.3901, 0.6546], ["N", 0.494, 0.1606, 0.5958], ["Sr", 0.7718, 0.6473, 0.4662], ["Sr", 0.4904, 0.0121, 0.3897], ["Sr", 0.66, 0.4245, 0.5801], ["Sr", 0.0671, 0.7947, 0.8375], ["La", 0.9592, 0.4139, 0.2448], ["O", 0.469, 0.3687, 0.3115], ["Sr", 0.292, 0.9093, 0.6178], ["Sr", 0.5465, 0.8645, 0.6921], ["N", 0.1079, 0.3129, 0.6344], ["Sr", 0.5526, 0.537, 0.6916], ["O", 0.4141, 0.4853, 0.2258], ["O", 0.5869, 0.0459, 0.4923], ["N", 0.3265, 0.7561, 0.4209], ["O", 0.2133, 0.5439, 0.5231], ["Sr", 0.6882, 0.9325, 0.8793], ["O", 0.4187, 0.6543, 0.3182], ["Sr", 0.2544, 0.2574, 0.203], ["N", 0.5286, 0.6807, 0.8894], ["N", 0.0635, 0.0168, 0.2715], ["Sr", 0.0364, 0.9469, 0.5421], ["O", 0.2449, 0.7194, 0.8129], ["O", 0.1094, 0.9804, 0.6311], ["Sr", 0.811, 0.1627, 0.7632], ["Sr", 0.4052, 0.1331, 0.5068], ["O", 0.9984, 0.7649, 0.7419], ["Sr", 0.437, 0.6448, 0.8029], ["N", 0.5328, 0.3444, 0.8885], ["Sr", 0.9251, 0.7233, 0.6541], ["N", 0.7617, 0.1468, 0.2623], ["O", 0.2656, 0.0577, 0.8138], ["Sr", 0.8542, 0.5192, 0.355], ["O", 0.7781, 0.4586, 0.2688], ["O", 0.0017, 0.4226, 0.7444], ["O", 0.9992, 0.0917, 0.7439], ["Sr", 0.2293, 0.7085, 0.3246], ["O", 0.7416, 0.4676, 0.6682], ["O", 0.7383, 0.1278, 0.668], ["O", 0.1151, 0.9714, 0.9029], ["O", 0.7023, 0.6287, 0.3784], ["O", 0.1019, 0.6482, 0.6288], ["Sr", 0.2925, 0.2396, 0.6166], ["O", 0.3658, 0.2788, 0.7052], ["Sr", 0.5529, 0.2057, 0.6928], ["La", 0.3985, 0.7947, 0.5021], ["La", 0.8805, 0.8563, 0.3382], ["Sr", 0.4006, 0.4604, 0.505], ["O", 0.6831, 0.2648, 0.3799], ["O", 0.8416, 0.0059, 0.5587], ["Sr", 0.0755, 0.1133, 0.8391], ["Sr", 0.4401, 0.3201, 0.8008], ["La", 0.6136, 0.5487, 0.2585], ["Sr", 0.1832, 0.6879, 0.7269], ["O", 0.6278, 0.9083, 0.7782], ["O", 0.7453, 0.8016, 0.27], ["La", 0.6658, 0.7596, 0.5792], ["Sr", 0.8449, 0.1884, 0.3498], ["O", 0.0342, 0.766, 0.3496], ["Sr", 0.7101, 0.6186, 0.8761], ["La", 0.0258, 0.6046, 0.5399], ["N", 0.9639, 0.5821, 0.4563], ["Sr", 0.5685, 0.2165, 0.2853], ["N", 0.4107, 0.9532, 0.3046], ["O", 0.8932, 0.535, 0.8494], ["O", 0.5538, 0.0527, 0.8798], ["O", 0.9534, 0.2317, 0.4448], ["O", 0.1576, 0.6664, 0.2363], ["O", 0.4901, 0.5163, 0.593], ["O", 0.3291, 0.4301, 0.4158], ["Sr", 0.2344, 0.9336, 0.2464], ["O", 0.2128, 0.8554, 0.5233], ["O", 0.7081, 0.9303, 0.376], ["Sr", 0.4984, 0.3425, 0.3947], ["Sr", 0.1849, 0.0184, 0.7277], ["Sr", 0.7791, 0.9836, 0.4641], ["O", 0.4945, 0.8388, 0.5937], ["Sr", 0.4441, 0.9771, 0.7998], ["La", 0.1855, 0.3581, 0.7245], ["Sr", 0.7669, 0.3101, 0.4664], ["O", 0.9064, 0.2123, 0.8627], ["Sr", 0.0879, 0.48, 0.8378], ["La", 0.66, 0.098, 0.5816], ["O", 0.2373, 0.3772, 0.8099], ["O", 0.5862, 0.3916, 0.4871], ["Sr", 0.8062, 0.8315, 0.7631], ["La", 0.135, 0.8291, 0.4276], ["Sr", 0.9019, 0.0534, 0.2205], ["Sr", 0.2689, 0.4115, 0.3018], ["N", 0.6428, 0.2494, 0.7854], ["Sr", 0.1483, 0.1688, 0.4337], ["O", 0.8645, 0.866, 0.8461], ["O", 0.5822, 0.7247, 0.4893], ["La", 0.7062, 0.2906, 0.8697], ["Sr", 0.034, 0.2758, 0.5437], ["La", 0.5129, 0.6833, 0.3912], ["O", 0.8488, 0.351, 0.5591], ["O", 0.8483, 0.6902, 0.5594], ["O", 0.4112, 0.1642, 0.2154], ["Sr", 0.8135, 0.5035, 0.7625], ["O", 0.2151, 0.2046, 0.5217], ["O", 0.6281, 0.5752, 0.7788], ["Sr", 0.2906, 0.5722, 0.617], ["O", 0.968, 0.9136, 0.4496], ["O", 0.7334, 0.7936, 0.6627], ["N", 0.3581, 0.5975, 0.7067], ["O", 0.3681, 0.9433, 0.7046], ["O", 0.0356, 0.4416, 0.3324], ["Sr", 0.1314, 0.4876, 0.4267], ["Sr", 0.5612, 0.8695, 0.2707], ["Sr", 0.3643, 0.0832, 0.9069], ["Sr", 0.9284, 0.058, 0.6542], ["O", 0.0773, 0.2987, 0.2374], ["O", 0.3177, 0.0845, 0.4229], ["H", 0.7132, 0.1409, 0.2288], ["H", 0.0037, 0.916, 0.2571], ["H", 0.2145, 0.6628, 0.2099], ["H", 0.4578, 0.1696, 0.1847], ["H", 0.9265, 0.2176, 0.8976], ["H", 0.4376, 0.6424, 0.9092], ["H", 0.0399, 0.9348, 0.9265], ["H", 0.4795, 0.3859, 0.9062]]}, "structure_after_r2scan": {"lattice_angstrom": [[11.0, 0.0, 0.0], [-5.5, 9.526, 0.0], [0.0, 0.0, 27.108]], "sites_fractional": [["Mo", 0.242, 0.7676, 0.055], ["S", 0.9103, 0.4345, 0.9966], ["S", 0.9117, 0.4355, 0.1126], ["Mo", 0.4138, 0.1044, 0.0548], ["S", 0.0769, 0.7675, 0.9969], ["S", 0.0761, 0.7683, 0.1124], ["Mo", 0.246, 0.2729, 0.053], ["S", 0.9089, 0.9347, 0.9966], ["S", 0.9088, 0.9341, 0.112], ["Mo", 0.413, 0.6054, 0.053], ["S", 0.0761, 0.2694, 0.9958], ["S", 0.0781, 0.2686, 0.111], ["Mo", 0.5795, 0.9341, 0.0546], ["S", 0.2434, 0.6036, 0.9963], ["S", 0.2456, 0.6025, 0.112], ["Mo", 0.5776, 0.4344, 0.0526], ["S", 0.2433, 0.103, 0.9984], ["S", 0.2423, 0.1024, 0.1103], ["Mo", 0.74, 0.7689, 0.0541], ["S", 0.4128, 0.4384, 0.9945], ["S", 0.4147, 0.4395, 0.1091], ["Mo", 0.9102, 0.1015, 0.0541], ["S", 0.5776, 0.7691, 0.9948], ["S", 0.5762, 0.7681, 0.1127], ["Mo", 0.744, 0.2687, 0.0549], ["S", 0.4102, 0.9332, 0.9978], ["S", 0.4118, 0.9351, 0.1122], ["Mo", 0.9114, 0.6017, 0.0545], ["S", 0.5794, 0.2679, 0.9959], ["S", 0.5788, 0.2714, 0.1122], ["Mo", 0.0746, 0.9325, 0.0542], ["S", 0.7447, 0.6032, 0.9957], ["S", 0.7422, 0.6013, 0.1111], ["Mo", 0.0781, 0.4362, 0.0543], ["S", 0.7451, 0.1027, 0.9962], ["S", 0.7447, 0.1017, 0.1124], ["Sr", 0.916, 0.3686, 0.6547], ["N", 0.4871, 0.1398, 0.5967], ["Sr", 0.7622, 0.6223, 0.4668], ["Sr", 0.4936, 0.993, 0.3919], ["Sr", 0.6529, 0.403, 0.5802], ["Sr", 0.0616, 0.7744, 0.8363], ["La", 0.9587, 0.4105, 0.2434], ["O", 0.4488, 0.3314, 0.308], ["Sr", 0.2851, 0.8872, 0.6181], ["Sr", 0.5409, 0.8449, 0.693], ["N", 0.1001, 0.2914, 0.6351], ["Sr", 0.5456, 0.5156, 0.6919], ["O", 0.4556, 0.5068, 0.2198], ["O", 0.5794, 0.0241, 0.4924], ["N", 0.3219, 0.7313, 0.4207], ["O", 0.2049, 0.5191, 0.5231], ["Sr", 0.6789, 0.9126, 0.8786], ["O", 0.418, 0.6201, 0.3166], ["Sr", 0.2927, 0.2877, 0.2015], ["N", 0.5214, 0.6628, 0.8938], ["N", 0.072, 0.0677, 0.2968], ["Sr", 0.0292, 0.9243, 0.542], ["O", 0.2361, 0.6987, 0.8129], ["O", 0.1019, 0.958, 0.6317], ["Sr", 0.8046, 0.1425, 0.7636], ["Sr", 0.3982, 0.1114, 0.507], ["O", 0.9905, 0.7448, 0.7432], ["Sr", 0.4276, 0.6229, 0.8043], ["N", 0.5176, 0.3221, 0.8902], ["Sr", 0.9176, 0.7021, 0.6542], ["N", 0.7654, 0.1364, 0.2592], ["O", 0.2583, 0.0374, 0.8138], ["Sr", 0.8566, 0.5033, 0.3553], ["O", 0.7709, 0.4407, 0.2706], ["O", 0.9943, 0.4026, 0.7456], ["O", 0.9918, 0.07, 0.7457], ["Sr", 0.2338, 0.6801, 0.3225], ["O", 0.7338, 0.4467, 0.6695], ["O", 0.7302, 0.106, 0.6703], ["O", 0.1002, 0.9488, 0.9052], ["O", 0.6928, 0.6032, 0.3758], ["O", 0.0945, 0.6271, 0.6298], ["Sr", 0.2854, 0.2178, 0.6166], ["O", 0.3585, 0.2578, 0.7066], ["Sr", 0.5453, 0.1845, 0.6927], ["La", 0.391, 0.7725, 0.5034], ["La", 0.8688, 0.8421, 0.3498], ["Sr", 0.3911, 0.4348, 0.5051], ["O", 0.681, 0.2474, 0.3788], ["O", 0.836, 0.9831, 0.5593], ["Sr", 0.0706, 0.0976, 0.8376], ["Sr", 0.4322, 0.2997, 0.8003], ["La", 0.6165, 0.546, 0.2715], ["Sr", 0.1753, 0.667, 0.7264], ["O", 0.6208, 0.8864, 0.7817], ["O", 0.7666, 0.8081, 0.2747], ["La", 0.6571, 0.7363, 0.5801], ["Sr", 0.8421, 0.1684, 0.3484], ["O", 0.0401, 0.7589, 0.3472], ["Sr", 0.7042, 0.5969, 0.8751], ["La", 0.0191, 0.5829, 0.54], ["N", 0.9561, 0.5601, 0.4557], ["Sr", 0.5643, 0.1962, 0.2799], ["N", 0.4135, 0.9342, 0.3081], ["O", 0.8844, 0.5168, 0.8496], ["O", 0.5434, 0.0324, 0.8813], ["O", 0.9449, 0.2081, 0.4449], ["O", 0.1318, 0.6723, 0.2394], ["O", 0.481, 0.4918, 0.5935], ["O", 0.3166, 0.4008, 0.4135], ["Sr", 0.205, 0.929, 0.2742], ["O", 0.205, 0.8338, 0.523], ["O", 0.6933, 0.9072, 0.3788], ["Sr", 0.4905, 0.3146, 0.3924], ["Sr", 0.1778, 0.9974, 0.7271], ["Sr", 0.7691, 0.962, 0.4664], ["O", 0.4863, 0.816, 0.5945], ["Sr", 0.4363, 0.9552, 0.7998], ["La", 0.1774, 0.3361, 0.7248], ["Sr", 0.7592, 0.2885, 0.4664], ["O", 0.8942, 0.1886, 0.8605], ["Sr", 0.0764, 0.4579, 0.8361], ["La", 0.6532, 0.0767, 0.5823], ["O", 0.2307, 0.3575, 0.8114], ["O", 0.577, 0.3688, 0.4863], ["Sr", 0.7991, 0.8105, 0.7643], ["La", 0.1337, 0.8081, 0.4269], ["Sr", 0.925, 0.0617, 0.2252], ["Sr", 0.2395, 0.3567, 0.3092], ["N", 0.6353, 0.2297, 0.788], ["Sr", 0.1395, 0.1424, 0.4314], ["O", 0.86, 0.8459, 0.8489], ["O", 0.5726, 0.6996, 0.4903], ["La", 0.6977, 0.2693, 0.8706], ["Sr", 0.0256, 0.2523, 0.5434], ["La", 0.4978, 0.656, 0.3929], ["O", 0.8409, 0.3288, 0.5593], ["O", 0.8397, 0.6684, 0.5596], ["O", 0.372, 0.1164, 0.2166], ["Sr", 0.8065, 0.4839, 0.7625], ["O", 0.2061, 0.1801, 0.521], ["O", 0.6208, 0.5559, 0.7812], ["Sr", 0.2824, 0.5499, 0.6173], ["O", 0.9534, 0.8868, 0.446], ["O", 0.7262, 0.7721, 0.6645], ["N", 0.3533, 0.5803, 0.7083], ["O", 0.3612, 0.923, 0.7059], ["O", 0.0323, 0.4223, 0.3305], ["Sr", 0.1222, 0.4632, 0.4286], ["Sr", 0.5663, 0.8501, 0.2712], ["Sr", 0.3469, 0.0579, 0.9036], ["Sr", 0.9201, 0.0351, 0.6544], ["O", 0.0944, 0.3104, 0.2314], ["O", 0.3131, 0.0623, 0.4229], ["H", 0.7228, 0.1313, 0.2246], ["H", 0.0095, 0.9688, 0.2822], ["H", 0.1893, 0.6928, 0.2103], ["H", 0.4011, 0.0881, 0.1872], ["H", 0.9161, 0.1971, 0.8954], ["H", 0.4293, 0.5946, 0.9111], ["H", 0.9989, 0.9029, 0.9064], ["H", 0.4604, 0.3632, 0.9056]]}, "definitions": "The barrier for holes is the channel's valence edge less the insulator's, and that for electrons is the insulator's conduction edge less the channel's. By our own rule, the glass's valence edge passes over one filled level for every 20 anions, which in oxides usually puts it 0.2 to 0.7 eV under the highest, and with nitrogen can put it further. Its conduction edge passes over up to as many empty levels that are spread over fewer than ten atoms.", "notes_on_the_results": {"caveats": ["Half or more of this design's stacks partly crystallised, so its mean barriers aren't those of a wholly amorphous insulator."], "why_null": "Most of this design's stacks have no gap, so charge can cross their interfaces and pin the line-up. The mean barriers are left null, as are those of each stack with no gap."}, "run_times": ["r²SCAN and HSE06 on the channel in our DFT code, 2 runs (3 to 12 atoms): 8 to 30 s each on 16 vCPUs (AMD EPYC, Intel Xeon).", "melt, quench and vibrations of the glass with PET-MAD, 6 runs (100 atoms): 963 to 1,903 s each on 4 vCPUs (AMD EPYC, Intel Xeon).", "r²SCAN relaxation of the glass in our DFT code, 6 runs (100 atoms): 380 to 931 s each on 16 vCPUs (AMD EPYC, Intel Xeon).", "levels of the glass in our DFT code, once with HSE06 and twice with dielectric-dependent PBE0, 6 runs (100 atoms): 345 to 885 s each on 16 vCPUs (AMD EPYC, Intel Xeon).", "melt and quench of the film with PET-MAD, 16 runs (122 atoms): 843 to 2,478 s each on 4 vCPUs (AMD EPYC, Intel Xeon).", "relaxation of the sheet on the film with PET-MAD and D3, 16 runs (158 atoms): 174 to 564 s each on 4 vCPUs (AMD EPYC, Intel Xeon).", "r²SCAN+rVV10 relaxation of the stack in our DFT code, 16 runs (158 atoms): 90 to 187 s each on 16 vCPUs (AMD EPYC, Intel Xeon)."]}